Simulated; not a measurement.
{"formula": "Tl3PaV2Se6", "space_group": "C2/m", "property": "electric field gradients and quadrupole couplings", "method": {"name": "r²SCAN+rVV10", "program": "dft", "known_error": "In our tests on 74 crystals, none a known magnet or with a U, 83 quadrupole couplings lay typically 10% from the measured ones, but small ones can be far off, and in four salts with nearly degenerate d orbitals Fe's Mössbauer splittings were mostly 1.6 to 3 times too large."}, "notes": ["The gradients are for atoms at rest. Vzz is the tensor's principal value of largest size. A coupling is the size of eQVzz/h, for the isotope's tabulated quadrupole moment Q (Stone, IAEA, INDC(NDS)-0833, 2021). A site's number counts its element's sites in the structure's order.", "Spin–orbit coupling is left out, which can move the gradients at and beside Tl and Pa. In our tests it moved some heavy elements' by next to nothing, and Bi's in Bi₂Se₃ by over half.", "We haven't compared a gradient at Tl1 and Tl2 with measurement, so the known error doesn't cover it.", "The gradients are those of the magnetic state, whose order, uneven filling of the orbitals or slight distortion can give a site a gradient or an asymmetry that the structure's symmetry forbids. Where it makes a site's atoms differ, the largest is given. An NQR line leaves out the hyperfine field of that order, which would split it.", "The remaining notes are on the crystal's structure and ground state.", "Few compounds of Pa have been made, so a missing competing phase is likelier than usual.", "Without a U, the gap in r²SCAN+rVV10 of a compound with moments on an open d shell can be several times too narrow.", "r²SCAN+rVV10 can choose the wrong magnetic order, or give one to a crystal that really has none."], "caution": "Some of these results are doubtful; see the notes after them.", "structure": {"cell": {"a": 6.667, "b": 11.619, "c": 8.145, "beta": 106.13}, "sites": [["Tl", "2a", 0, 0, 0], ["Tl", "4g", 0, 0.339, 0], ["Pa", "2d", 0, 0.5, 0.5], ["V", "4h", 0, 0.1695, 0.5], ["Se", "4i", 0.2147, 0, 0.6907], ["Se", "8j", 0.2397, 0.3271, 0.6983]], "relaxed_in": "r²SCAN+rVV10", "starting_structure": "a calculated one from the Alexandria database"}, "values": {"sites": {"Tl1": {"Vzz_1e21_V_per_m2": -10.3, "asymmetry": 0.14}, "Tl2": {"Vzz_1e21_V_per_m2": -9.22, "asymmetry": 0.19}, "Pa": {"Vzz_1e21_V_per_m2": null}, "V": {"Vzz_1e21_V_per_m2": 0.77, "asymmetry": 0.97, "Vzz_axis": "along a", "isotope": "51V", "quadrupole_coupling_size_MHz": 0.973, "highest_NQR_line_MHz": 0.188}, "Se1": {"Vzz_1e21_V_per_m2": -5.79, "asymmetry": 0.4}, "Se2": {"Vzz_1e21_V_per_m2": -5.49, "asymmetry": 0.79}}}, "ground_state": {"method": "r²SCAN+rVV10", "program": "dft", "energy_above_hull_meV_per_atom": 0, "magnetic_order": "antiferromagnetic"}, "notes_on_the_results": {"notes": ["In 10²¹ V/m², Vzz comes out as −2.94 (asymmetry 0.29) at Pa. That isn't given as a value, since the f shell may be partly filled, and this calculation can't be relied on for which of its orbitals are filled.", "By Löwdin's projections, V's d orbitals hold 3.75 electrons, and dxy + dx²−y² − (dxz + dyz)/2 − dz² is +0.03, with z along the axis of Vzz. These counts move charge from anions to cations, so they compare only between sites with like neighbours, and to about 0.03 electron. A positive imbalance makes Vzz more positive, but uneven p orbitals, which aren't counted, often outweigh it.", "Where the asymmetry is near 1, Vzz's sign and axis say little.", "The remaining notes are on the crystal's structure and ground state.", "The ground state's band edges weren't searched for again with spin–orbit coupling, so its gap with that may be too wide."]}, "run_times": {"this_property": ["r²SCAN+rVV10 single point with electric field gradients (24 atoms, 80 k-points, spin-polarised): 53 s on 16 vCPUs (Intel Xeon).", "r²SCAN+rVV10 single point (24 atoms, 80 k-points, spin-polarised): 44 s on 16 vCPUs (AMD EPYC).", "Together these used 26 vCPU-minutes."]}}